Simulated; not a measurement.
{"material": "amorphous Hf₅₃Sc₂₇Si₁₁Zr₉ oxide", "family": "amorphous high-κ oxides", "design": {"base": "Hf", "second": "Si", "second_percent": 11, "third": "Zr", "third_percent": 9, "fourth": "Sc", "fourth_percent": 27, "nitrogen": 0}, "nominal_atomic_percent": {"Hf": 18.5, "O": 65.1, "Sc": 9.42, "Si": 3.84, "Zr": 3.14}, "method": "One cell of this glass, which learned potentials quenched from the melt and DFT then relaxed. One cell's values scatter about the glass's. Springs kept the hot anions from pairing. So fast a quench leaves more disorder than a real glass has, and the composition may really crystallise or unmix. VASP then calculated the cells in r²SCAN+rVV10 at one k-point, without spin. A cell counts as relaxed if no force is over 0.15 eV/Å. A learned potential proposes how the ions follow a strain or a field, and directions in which it slides are pinned. That can leave one cell's modulus a fifth too high. The moduli are Voigt's averages, an upper bound. Neighbours are counted within 1.32 times the cation's usual distance to its three nearest anions, and their means are over the cations. The mean bond length averages each kind of bond's median. The formation energy is from the elements' crystals and molecules, whose runs had their own cutoff and k-meshes, with no correction. The electrons' responses are plain r²SCAN's. The spectrum is of independent electrons on a finer mesh, with the empty bands raised by HSE06's shift. Tauc's line is fitted where α is 30,000 to 200,000 per cm, and no gap is given where it ends well below the cells' lowest transitions. The index is at 633 nm, from ε∞ in a finite field, with that spectrum's dispersion.", "check_against_measurements": {"summary": "Against measurements on dense films and bulk glasses of oxides and oxynitrides, this method's mean error, and its root-mean-square error in a change, were: density 1% low and 5% (45 cases); Young's modulus 18% low and 21% (29 cases); index 1% high and 3% (34 cases); dielectric constant κ 3% low and 37% (76 cases); Tauc gap 13% low and 23% (31 cases, and 1 with no value). Over amorphous materials of all sorts, they were 1% high and 2% for 50 bond lengths, and 1% high and 13% for 53 coordination numbers. No formation energy or thermal conductivity was compared.", "properties": {"density": {"bar": "met", "least_change_taken_as_resolved": "12%"}, "Young's modulus": {"bar": "missed, with an error in a change of 21% (23% among films), against a bar of 11% and 64% for predicting no change", "least_change_taken_as_resolved": "26%"}, "refractive index": {"bar": "missed, with an error in a change of 4.1% among films, against a bar of 3.5% and 19% for predicting no change", "least_change_taken_as_resolved": "7%"}, "dielectric constant κ": {"bar": "missed, with an error in a change of 37% (45% among films), against a bar of 15% and 90% for predicting no change", "least_change_taken_as_resolved": "57%"}, "Tauc gap": {"bar": "missed, with an error in a change of 23%, against a bar of 9% and 39% for predicting no change", "least_change_taken_as_resolved": "26%"}, "mean bond length": {"bar": "missed, with an error in a change of 2.7% among films, against a bar of 2% and 22% for predicting no change", "least_change_taken_as_resolved": "4%"}, "mean coordination number": {"bar": "missed, with an error in a change of 13% (15% among films), against a bar of 10% and 69% for predicting no change", "least_change_taken_as_resolved": "17%"}}}, "atoms_in_the_cell": {"Hf": 19, "O": 67, "Sc": 10, "Si": 4, "Zr": 3}, "density_g_per_cm3": 6.85, "youngs_modulus_gpa": 123.198, "mean_coordination": 6.0, "mean_bond_length_angstrom": 2.071, "formation_energy_ev_per_atom": -3.641, "bulk_modulus_gpa": 128.824, "shear_modulus_gpa": 45.948, "failures": [], "structure_from_the_learned_potential": {"cubic_cell_side_angstrom": 10.893, "positions_angstrom": {"Hf": [[5.769, 4.751, 9.31], [10.118, 10.17, 7.126], [10.644, 3.775, 7.277], [1.98, 5.084, 4.976], [10.209, 8.202, 10.085], [2.029, 5.483, 9.206], [4.281, 1.163, 2.353], [6.838, 7.741, 10.005], [10.677, 1.991, 4.342], [9.574, 5.904, 3.714], [7.02, 10.315, 7.581], [0.835, 10.265, 1.663], [7.646, 2.423, 8.011], [9.596, 4.919, 10.096], [1.067, 6.515, 1.638], [3.583, 2.25, 8.744], [6.662, 2.243, 0.282], [4.689, 9.993, 4.685], [5.027, 5.925, 4.618]], "O": [[6.624, 8.356, 1.052], [6.233, 4.1, 4.496], [5.424, 8.131, 4.003], [0.319, 6.457, 10.458], [8.59, 0.6, 7.321], [8.939, 6.485, 5.611], [2.735, 7.37, 9.265], [5.174, 0.625, 0.35], [8.167, 3.213, 1.46], [8.653, 6.851, 10.666], [9.842, 9.299, 0.863], [4.442, 10.032, 2.67], [8.151, 9.531, 3.516], [3.695, 4.439, 8.877], [2.858, 9.947, 5.395], [3.116, 6.832, 4.953], [10.416, 0.016, 3.119], [8.375, 9.169, 9.5], [7.732, 3.995, 9.671], [5.266, 6.376, 10.56], [2.338, 0.715, 1.736], [1.571, 8.58, 2.684], [10.271, 7.325, 2.461], [6.849, 6.362, 8.535], [6.068, 9.555, 6.035], [1.35, 2.223, 7.751], [7.655, 1.152, 9.755], [8.181, 0.415, 1.532], [0.023, 0.734, 0.4], [6.347, 6.593, 5.902], [1.25, 5.578, 7.099], [9.265, 3.887, 3.538], [3.656, 2.036, 6.783], [0.396, 3.725, 5.342], [0.447, 6.521, 4.769], [6.272, 1.263, 6.977], [4.764, 1.127, 4.375], [10.59, 10.815, 8.99], [5.525, 2.546, 9.316], [10.117, 5.126, 1.565], [8.527, 1.342, 4.033], [1.802, 5.224, 2.942], [3.971, 9.231, 0.007], [7.857, 6.804, 3.329], [8.445, 9.006, 6.695], [3.039, 7.188, 1.042], [9.577, 5.583, 8.041], [1.31, 8.898, 0.003], [0.237, 8.836, 5.831], [10.76, 8.318, 8.212], [2.248, 2.278, 10.281], [8.704, 3.566, 6.549], [4.889, 6.063, 2.613], [1.748, 1.724, 4.286], [0.032, 0.723, 5.952], [3.816, 4.371, 5.295], [5.59, 3.997, 0.384], [3.742, 0.248, 9.017], [5.87, 9.6, 9.254], [6.075, 2.035, 2.227], [0.082, 2.627, 2.415], [3.58, 3.129, 1.979], [0.483, 4.228, 9.179], [2.177, 4.886, 0.347], [10.285, 3.198, 0.161], [6.225, 3.98, 7.34], [9.656, 2.588, 8.597]], "Sc": [[2.107, 0.99, 6.001], [1.781, 2.721, 1.285], [7.395, 2.965, 3.401], [5.206, 2.767, 5.813], [7.383, 8.122, 5.066], [8.432, 8.156, 1.972], [4.894, 8.135, 2.016], [7.663, 5.392, 6.882], [9.039, 10.883, 10.645], [1.741, 8.345, 4.621]], "Si": [[8.751, 0.073, 3.017], [4.711, 10.454, 10.081], [2.757, 8.186, 10.634], [9.76, 3.526, 1.758]], "Zr": [[4.082, 5.021, 1.161], [10.594, 7.014, 6.687], [0.358, 1.822, 9.568]]}}, "structure_relaxed_by_dft": {"cubic_cell_side_angstrom": 10.87, "positions_angstrom": {"Hf": [[5.751, 4.734, 9.283], [10.11, 10.146, 7.113], [10.633, 3.743, 7.268], [1.982, 5.059, 4.967], [10.199, 8.207, 10.051], [2.006, 5.484, 9.175], [4.268, 1.169, 2.363], [6.818, 7.721, 9.981], [10.641, 1.988, 4.338], [9.559, 5.886, 3.7], [7.026, 10.285, 7.577], [0.837, 10.246, 1.659], [7.641, 2.409, 7.99], [9.564, 4.913, 10.071], [1.063, 6.485, 1.626], [3.551, 2.255, 8.734], [6.639, 2.236, 0.278], [4.688, 9.969, 4.679], [5.018, 5.919, 4.601]], "O": [[6.609, 8.331, 1.044], [6.233, 4.113, 4.497], [5.412, 8.104, 3.995], [0.325, 6.451, 10.425], [8.59, 0.596, 7.302], [8.916, 6.478, 5.594], [2.724, 7.366, 9.224], [5.154, 0.628, 0.351], [8.147, 3.206, 1.446], [8.641, 6.849, 10.646], [9.814, 9.281, 0.868], [4.444, 10.016, 2.666], [8.128, 9.498, 3.5], [3.677, 4.433, 8.873], [2.849, 9.925, 5.364], [3.106, 6.811, 4.942], [10.396, 0.011, 3.117], [8.355, 9.153, 9.459], [7.719, 3.976, 9.636], [5.249, 6.366, 10.532], [2.328, 0.722, 1.745], [1.578, 8.547, 2.656], [10.259, 7.311, 2.473], [6.85, 6.34, 8.517], [6.068, 9.532, 6.028], [1.366, 2.224, 7.755], [7.616, 1.129, 9.719], [8.156, 0.424, 1.529], [0.001, 0.738, 0.415], [6.331, 6.584, 5.9], [1.259, 5.554, 7.095], [9.248, 3.865, 3.53], [3.65, 2.047, 6.771], [0.393, 3.722, 5.332], [0.45, 6.5, 4.766], [6.265, 1.251, 6.971], [4.758, 1.125, 4.382], [10.569, 10.773, 8.989], [5.501, 2.547, 9.299], [10.088, 5.122, 1.572], [8.503, 1.335, 4.032], [1.779, 5.185, 2.937], [3.958, 9.217, 0.016], [7.835, 6.768, 3.317], [8.442, 8.981, 6.677], [3.016, 7.166, 1.017], [9.56, 5.561, 8.021], [1.301, 8.907, 10.852], [0.224, 8.819, 5.801], [10.749, 8.301, 8.179], [2.243, 2.272, 10.29], [8.698, 3.546, 6.523], [4.861, 6.056, 2.602], [1.751, 1.741, 4.27], [0.048, 0.744, 5.955], [3.815, 4.357, 5.289], [5.603, 4.0, 0.384], [3.723, 0.25, 8.991], [5.855, 9.575, 9.243], [6.059, 2.043, 2.226], [0.073, 2.606, 2.413], [3.591, 3.139, 1.977], [0.474, 4.214, 9.167], [2.155, 4.868, 0.35], [10.273, 3.205, 0.165], [6.212, 3.965, 7.321], [9.638, 2.574, 8.589]], "Sc": [[2.124, 0.985, 5.977], [1.779, 2.756, 1.308], [7.374, 2.966, 3.391], [5.2, 2.761, 5.805], [7.369, 8.111, 5.061], [8.414, 8.111, 1.952], [4.876, 8.127, 2.01], [7.644, 5.375, 6.857], [9.007, 10.858, 10.621], [1.734, 8.322, 4.605]], "Si": [[8.73, 0.067, 3.011], [4.694, 10.435, 10.059], [2.744, 8.178, 10.597], [9.736, 3.514, 1.761]], "Zr": [[4.079, 5.023, 1.134], [10.569, 6.994, 6.666], [0.358, 1.818, 9.575]]}}, "run_times": ["melt and quench on the learned potential PET-MAD-S 1.6 (with VASP's single points, to correct its pressure), 6 runs (98 to 103 atoms): 5,560 to 14,173 s each on 4 vCPUs (AMD EPYC).", "r²SCAN+rVV10 relaxation in VASP, 6 runs (98 to 103 atoms): 324 to 879 s each on 16 vCPUs (AMD EPYC, Intel Xeon).", "r²SCAN response to a field in VASP, 4 runs (98 to 103 atoms): 1,963 to 2,971 s each on 16 vCPUs (AMD EPYC).", "r²SCAN+rVV10 force constants in VASP, 4 runs (98 to 103 atoms): 555 to 970 s each on 16 vCPUs (AMD EPYC, Intel Xeon).", "r²SCAN+rVV10 elastic constants in VASP, with no result: 1,786 s on 16 vCPUs (AMD EPYC).", "HSE06 levels in VASP, 4 runs (98 to 103 atoms): 252 to 383 s each on 16 vCPUs (AMD EPYC).", "r²SCAN optical spectrum in VASP, 4 runs (98 to 103 atoms): 527 to 1,018 s each on 16 vCPUs (AMD EPYC, Intel Xeon).", "r²SCAN+rVV10 elastic constants in VASP, 5 runs (98 to 103 atoms): 860 to 3,329 s each on 16 vCPUs (AMD EPYC, Intel Xeon)."]}